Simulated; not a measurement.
{"formula": "TiMo2Cr2", "space_group": "Cmcm", "property": "electric field gradients and quadrupole couplings", "method": {"name": "r²SCAN", "program": "dft", "known_error": "In our tests on 74 crystals, none a known magnet or with a U, 83 quadrupole couplings lay typically 10% from the measured ones, but small ones can be far off, and in four salts with nearly degenerate d orbitals Fe's Mössbauer splittings were mostly 1.6 to 3 times too large."}, "notes": ["The gradients are for atoms at rest. Vzz is the tensor's principal value of largest size. A coupling is the size of eQVzz/h, for the isotope's tabulated quadrupole moment Q (Stone, IAEA, INDC(NDS)-0833, 2021). A site's number counts its element's sites in the structure's order.", "The gradients are those of the magnetic state, whose order, uneven filling of the orbitals or slight distortion can give a site a gradient or an asymmetry that the structure's symmetry forbids. Where it makes a site's atoms differ, the largest is given. An NQR line leaves out the hyperfine field of that order, which would split it.", "The remaining notes are on the crystal's structure and ground state.", "r²SCAN puts the magnetic metals Cr, Fe and Co too low in energy beside many of their compounds, so one that has been made can seem unstable, most of all where that element is among its competing phases.", "r²SCAN can give a metal moments that are too large, or that the real one lacks, and can choose the wrong order."], "structure": {"cell": {"a": 3.039, "b": 21.461, "c": 4.341}, "sites": [["Ti", "4c", 0, 0.1464, 0.25], ["Mo", "4c", 0, 0.7535, 0.25], ["Mo", "4c", 0, 0.95, 0.25], ["Cr", "4c", 0, 0.3522, 0.25], ["Cr", "4c", 0, 0.5469, 0.25]], "relaxed_in": "r²SCAN", "starting_structure": "a calculated one from the Alexandria database"}, "values": {"sites": {"Ti": {"Vzz_1e21_V_per_m2": 0.24, "asymmetry": 0.58, "Vzz_axis": "along a", "isotope": "49Ti", "quadrupole_coupling_size_MHz": 1.44, "highest_NQR_line_MHz": 0.297}, "Mo1": {"Vzz_1e21_V_per_m2": 1.74, "asymmetry": 0.36, "isotope": "95Mo", "quadrupole_coupling_size_MHz": 0.928, "highest_NQR_line_MHz": 0.272}, "Mo2": {"Vzz_1e21_V_per_m2": -0.57, "asymmetry": 0.68, "isotope": "95Mo", "quadrupole_coupling_size_MHz": 0.303, "highest_NQR_line_MHz": 0.085}, "Cr1": {"Vzz_1e21_V_per_m2": -0.71, "asymmetry": 0.79, "isotope": "53Cr", "quadrupole_coupling_size_MHz": 2.59, "highest_NQR_line_MHz": 1.42}, "Cr2": {"Vzz_1e21_V_per_m2": -0.87, "asymmetry": 0.16, "isotope": "53Cr", "quadrupole_coupling_size_MHz": 3.16, "highest_NQR_line_MHz": 1.59}}}, "ground_state": {"method": "r²SCAN", "program": "dft", "energy_above_hull_meV_per_atom": 171, "magnetic_order": "ferrimagnetic"}, "notes_on_the_results": {"notes": ["At Mo1, Mo2, Cr1 and Cr2, a coarser mesh of k-points may change the gradient by up to a quarter, or by 0.04 × 10²¹ V/m² where it is small."]}, "run_times": {"this_property": ["r²SCAN single point with electric field gradients, 2 runs (10 atoms, spin-polarised): 72 s (1,875 k-points) and 2.9 min (3,200 k-points) on 16 vCPUs (AMD EPYC)."]}}